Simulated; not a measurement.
{"formula": "MnNiGa2", "space_group": "P4/mmm", "property": "optical response and colour of a metal", "method": {"name": "r²SCAN", "program": "dft", "known_error": "In our tests on 21 metals, its reflectance near 633 nm missed the measured one by 4 percentage points in the median, but by 19 to 28 in copper, TiN and AuAl₂, and in an earlier test by 38 in VN."}, "notes": ["The spectrum is that of independent particles, without local fields or spin–orbit coupling. The free electrons' damping isn't calculated, but taken as 0.1 eV. The transitions between bands are smeared by 0.1 eV, and their lifetimes, which would smooth peaks and dips, are left out.", "A reflectance is a flat surface's at normal incidence, and the colour is that of its mirror reflection in daylight. They and ε are means over polarisations. The film is free-standing and has that mean ε, and the sunlight is AM1.5G. The sphere is far smaller than the wavelength, and a value for a range is a mean over photon energy.", "These are the figures of the magnetic order that is given, and can change much with that order. The plasma energy and colour can be far off if the moments are false.", "The lowest plasmon is taken as the first energy at which ε₁ rises through zero with an ε₂ under 2, or under 5 if that zero is sharp. The strongest peak of energy loss can lie far higher. Over 8 eV ε₁ often grazes zero, so the plasmon can be many eV wide, and another zero could have counted. Its energy hasn't been tested against measurement.", "The remaining notes are on the crystal's structure and ground state.", "r²SCAN can give a metal moments that are too large, or that the real one lacks, and can choose the wrong order."], "structure": {"cell": {"a": 2.775, "c": 6.706}, "sites": [["Mn", "1a", 0, 0, 0], ["Ni", "1b", 0, 0, 0.5], ["Ga", "2h", 0.5, 0.5, 0.2693]], "relaxed_in": "r²SCAN", "starting_structure": "a calculated one from the Alexandria database"}, "values": {"unscreened_plasma_energy_of_free_electrons_eV": 5.75, "least_unscreened_plasma_energy_over_polarisations_eV": 5.26, "polarisation_of_plasmon_and_onset": "along c", "lowest_plasmon_eV": 16.59, "interband_onset_eV": null, "reflectance_percent": {"450 nm": 44, "550 nm": 49, "633 nm": 50, "650 nm": 49}, "permittivity_at_633_nm": {"ε1": 1.6, "ε2": 17}, "interband_ε2": {"0.5 eV": 33, "0.75 eV": 24, "1 eV": 20, "1.25 eV": 16, "1.5 eV": 15, "2 eV": 16, "3 eV": 12, "5 eV": 10}, "colour_CIELAB": {"L*": 75, "a*": -1, "b*": 4, "C*": 5}, "sunlight_absorbed_by_an_opaque_piece_percent": 43, "daylight_through_a_10_nm_film_percent": 28, "width_of_hyperbolic_range_eV": 0.0, "absorption_of_a_small_sphere_in_water_um2_per_um3": {"400 to 700 nm": 17, "700 to 1350 nm": 7.2}, "mean_interband_ε2_from_800_to_2500_nm": 20}, "ground_state": {"method": "r²SCAN", "program": "dft", "energy_above_hull_meV_per_atom": 62, "magnetic_order": "ferromagnetic"}, "notes_on_the_results": {"notes": ["The free electrons' plasma energy is 5.75 eV (5.3 across c and 6.6 along c). The plasmon is given for light polarised along c, where the crystal conducts best. That polarisation's ε₁ first rises through zero at 2.53 eV, but with an ε₂ of 14 that is too damped to count as a plasmon. The lowest zero that is sharp, or has little loss, is the plasmon at 16.59 eV.", "Up to 8 eV, the mean ε₂ of the transitions between bands has a local peak of 15 at 4.5 eV. For light polarised along c, the ε₂ of the transitions between bands is already over 1 at 0.3 eV, the lowest energy that is looked at, so no onset is given. A clear window, in which it stays under 1 just above the plasmon, is looked for only where the plasmon lies under 5 eV.", "At 633 nm, by axis, ε is 3.5 + 17i across c and −2.3 + 16i along c. Depending on the polarisation, it reflects 48% across c and 53% along c, a contrast of 5 points.", "Between 0.5 and 5 eV, a small sphere of it in water absorbs with its most prominent peak at 3.96 eV, where its cross-section for each volume is 30 μm² per μm³ and ε is 0.44 + 9.5i for the polarisation that absorbs most. By 5 eV that cross-section has risen further, to 43. The sphere's plasmon needs ε₁ near −3.5 and a small ε₂.", "From 2.75 eV to 3.90 eV, ε₁ is negative for one polarisation and positive for another, and that is the widest of several such stretches. But to count as hyperbolic it has to be larger in size than ε₂ in both, and no such range is 0.05 eV wide. Within that stretch it comes nearest at 3.16 eV, where ε is 4.0 + 11i across c and −1.3 + 13i along c."]}, "run_times": {"this_property": ["r²SCAN single point with independent-particle optics (4 atoms, 4,056 k-points, 1,014-point k-mesh for the optics, 60 bands, k·p interpolation between the k-points, spin-polarised): 1.9 min on 4 vCPUs (AMD EPYC)."]}}